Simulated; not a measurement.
{"formula": "Sc2Mn2Ge2C", "space_group": "C2/m", "property": "plasma frequency and Fermi velocity", "method": {"name": "r²SCAN", "program": "The DFT code and BoltzTraP2 26.3.1", "known_error": "In our tests on 28 metals, its plasma frequencies missed the measured ones by 13% in the median and were mostly too high, most of all in the magnets Fe and FeSn, at 1.7 and 2.6 times the measured."}, "notes": ["BoltzTraP2 interpolated the bands from 516 irreducible k-points. The sums over the Fermi surface are at 300 K, without spin–orbit coupling. The plasma frequency is Drude's, unscreened. All electrons are taken to have one mean free path λ, which isn't calculated. Correlations that make electrons heavier are left out.", "These are the figures of the magnetic order that is given, and can change much with that order.", "The remaining notes are on the crystal's structure and ground state.", "r²SCAN can give a metal moments that are too large, or that the real one lacks, and can choose the wrong order."], "caution": "The crystal's structure or ground state is in some doubt; see the notes after the results.", "structure": {"cell": {"a": 10.614, "b": 3.628, "c": 6.794, "beta": 125.15}, "sites": [["Sc", "4i", 0.439, 0, 0.7258], ["Mn", "4i", 0.1994, 0, 0.0785], ["Ge", "4i", 0.1431, 0, 0.6587], ["C", "2a", 0, 0, 0]], "relaxed_in": "r²SCAN", "starting_structure": "a calculated one from the Open Quantum Materials Database"}, "values": {"plasma_frequency_eV": 2.09, "rms_fermi_velocity_1e5_m_per_s": 2.46, "resistivity_times_mean_free_path_1e-16_ohm_m2": 30.1, "lowest_plasma_frequency_eV": 1.13, "highest_plasma_frequency_eV": 2.91, "resistivity_times_mean_free_path_along_best_axis_1e-16_ohm_m2": 17.1, "resistivity_times_mean_free_path_along_worst_axis_1e-16_ohm_m2": 86.3}, "ground_state": {"method": "r²SCAN", "program": "dft", "energy_above_hull_meV_per_atom": 37, "magnetic_order": "antiferromagnetic"}, "notes_on_the_results": {"notes": ["The plasma frequency is 2.91 eV along b, 1.83 at 10° from the normal to the ab plane and 1.13 at 10° from a, with a root mean square of 2.09. On their own k-mesh, these sums have 0.42 states per eV and atom at the Fermi level.", "The resistivity times λ is 17.1 × 10⁻¹⁶ Ω m² along b, 33.8 at 11° from the normal to the ab plane and 86.3 at 11° from a, with a harmonic mean of 30.1.", "The remaining notes are on the crystal's structure and ground state.", "The crystal lies 37 meV per atom above another structure of this formula, one from Alexandria in space group I4/mmm."]}, "run_times": {"this_property": ["r²SCAN single point with band energies, 3 runs (7 atoms, 882 k-points, spin-polarised): from 32 s (bands at 205 k-points) to 46 s (bands at 516 k-points) on 16 vCPUs (AMD EPYC), summing to 1.9 min.", "BoltzTraP2, band interpolation and Boltzmann transport, 2 runs (7 atoms, 8 bands): 5 s (205 irreducible k-points) and 5 s (516 irreducible k-points) on 4 vCPUs (Intel Xeon).", "Together these used 31 vCPU-minutes."]}}